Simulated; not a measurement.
{"series": "A metal's adatom takes a ligand from the terrace and desorbs (the metal and its face: Ir on Ir(111); the atoms of that element that it already has: 3; its other ligands, which are O atoms: 0; the atoms of that element on the cell's terrace: 1)", "what_changes": "the element that it takes", "about": "These values are gathered from the members' own records, and the series may have further members that aren't given here. A pair of members is compared in the methods that have both. The methods disagree on it if two put it in opposite orders, each by more than any stated margin, and it's otherwise too close to tell if one is within that margin. Signs are counted likewise. A percentage is null where the mean size is within the margin. Agreement between methods doesn't show that they're right.", "quantities": [{"quantity": "the barrier to the ligand's uptake, from the lowest earlier minimum, in eV", "methods_and_checks": ["Plane-wave PAW DFT on slabs in the DFT code, with no zero-point terms. A learned potential proposed the structures, r²SCAN+rVV10 converged them, and any other method is a single point on those. This sort of step hasn't been checked against measurements. In a related check of 14 measured bonds of H, O, Cl and I atoms to metals, r²SCAN+rVV10 overbound by a mean 12% (28% in the four with a halogen), where RPBE erred by 5%. RPBE has no dispersion term, so can put a state that dispersion binds, as it does a large adsorbed molecule, far too high. The methods' agreement is therefore also counted without it. Each member's path starts from just one arrangement. So a difference of several tenths of an eV, or as much as a barrier itself, may only reflect the side from which the ligand comes, or a missed path."], "members": [{"member": "F", "note": "Its own record lists a doubt. The barrier counts from before a move of 2.7 Å to the path's start, whose own saddle wasn't located. ", "r²SCAN+rVV10": 0.78, "rev-vdW-DF2": 0.81, "RPBE": 0.84}, {"member": "Cl", "note": "Its own record lists a doubt. ", "r²SCAN+rVV10": 0.58, "rev-vdW-DF2": 0.52, "RPBE": 0.55}], "agreement": {"margin": 0.03, "all methods but RPBE": {"on_each_member's_sign": {"agree": 2, "disagree": 0}, "on_each_pair's_order": {"agree": 1, "disagree": 0}}, "all methods": {"on_each_member's_sign": {"agree": 2, "disagree": 0}, "on_each_pair's_order": {"agree": 1, "disagree": 0}}, "rev-vdW-DF2 against r²SCAN+rVV10": {"on_each_member's_sign": {"agree": 2, "disagree": 0}, "on_each_pair's_order": {"agree": 1, "disagree": 0}, "mean_difference": -0.015, "mean_absolute_difference_as_percent_of_the_mean_size": 6.6, "mean_absolute_difference_in_changes_between_members_as_percent_of_their_mean_size": 45.0}, "RPBE against r²SCAN+rVV10": {"on_each_member's_sign": {"agree": 2, "disagree": 0}, "on_each_pair's_order": {"agree": 1, "disagree": 0}, "mean_difference": 0.015, "mean_absolute_difference_as_percent_of_the_mean_size": 6.6, "mean_absolute_difference_in_changes_between_members_as_percent_of_their_mean_size": 45.0}}}, {"quantity": "the reaction energy of the ligand's uptake, to the lowest adsorbed product found, in eV", "methods_and_checks": ["Plane-wave PAW DFT on slabs in the DFT code, with no zero-point terms. A learned potential proposed the structures, r²SCAN+rVV10 converged them, and any other method is a single point on those. This sort of step hasn't been checked against measurements. In a related check of 14 measured bonds of H, O, Cl and I atoms to metals, r²SCAN+rVV10 overbound by a mean 12% (28% in the four with a halogen), where RPBE erred by 5%. RPBE has no dispersion term, so can put a state that dispersion binds, as it does a large adsorbed molecule, far too high. The methods' agreement is therefore also counted without it."], "members": [{"member": "F", "note": "Its own record lists a doubt.", "r²SCAN+rVV10": 0.47, "rev-vdW-DF2": 0.52, "RPBE": 0.43}, {"member": "Cl", "note": "Its own record lists a doubt.", "r²SCAN+rVV10": -0.09, "rev-vdW-DF2": -0.02, "RPBE": 0.25}], "agreement": {"margin": 0.03, "all methods but RPBE": {"on_each_member's_sign": {"agree": 1, "disagree": 0, "too_close_to_tell": 1}, "on_each_pair's_order": {"agree": 1, "disagree": 0}}, "all methods": {"on_each_member's_sign": {"agree": 1, "disagree": 1}, "on_each_pair's_order": {"agree": 1, "disagree": 0}}, "rev-vdW-DF2 against r²SCAN+rVV10": {"on_each_member's_sign": {"agree": 1, "disagree": 0, "too_close_to_tell": 1}, "on_each_pair's_order": {"agree": 1, "disagree": 0}, "mean_difference": 0.06, "mean_absolute_difference_as_percent_of_the_mean_size": 21.4, "mean_absolute_difference_in_changes_between_members_as_percent_of_their_mean_size": 3.6}, "RPBE against r²SCAN+rVV10": {"on_each_member's_sign": {"agree": 1, "disagree": 1}, "on_each_pair's_order": {"agree": 1, "disagree": 0}, "mean_difference": 0.15, "mean_absolute_difference_as_percent_of_the_mean_size": 67.9, "mean_absolute_difference_in_changes_between_members_as_percent_of_their_mean_size": 67.9}}}, {"quantity": "the desorption energy of the lowest adsorbed product found, in eV", "methods_and_checks": ["Plane-wave PAW DFT on slabs in the DFT code, with no zero-point terms. A learned potential proposed the structures, r²SCAN+rVV10 converged them, and any other method is a single point on those. This sort of step hasn't been checked against measurements. In a related check of 14 measured bonds of H, O, Cl and I atoms to metals, r²SCAN+rVV10 overbound by a mean 12% (28% in the four with a halogen), where RPBE erred by 5%. RPBE has no dispersion term, so can put a state that dispersion binds, as it does a large adsorbed molecule, far too high. The methods' agreement is therefore also counted without it."], "members": [{"member": "F", "note": "Its own record lists a doubt.", "r²SCAN+rVV10": 2.79, "rev-vdW-DF2": 2.43, "RPBE": 1.14}, {"member": "Cl", "note": "Its own record lists a doubt.", "r²SCAN+rVV10": 5.18, "rev-vdW-DF2": 4.63, "RPBE": 2.42}], "agreement": {"margin": 0.03, "all methods but RPBE": {"on_each_member's_sign": {"agree": 2, "disagree": 0}, "on_each_pair's_order": {"agree": 1, "disagree": 0}}, "all methods": {"on_each_member's_sign": {"agree": 2, "disagree": 0}, "on_each_pair's_order": {"agree": 1, "disagree": 0}}, "rev-vdW-DF2 against r²SCAN+rVV10": {"on_each_member's_sign": {"agree": 2, "disagree": 0}, "on_each_pair's_order": {"agree": 1, "disagree": 0}, "mean_difference": -0.455, "mean_absolute_difference_as_percent_of_the_mean_size": 11.4, "mean_absolute_difference_in_changes_between_members_as_percent_of_their_mean_size": 7.9}, "RPBE against r²SCAN+rVV10": {"on_each_member's_sign": {"agree": 2, "disagree": 0}, "on_each_pair's_order": {"agree": 1, "disagree": 0}, "mean_difference": -2.21, "mean_absolute_difference_as_percent_of_the_mean_size": 55.3, "mean_absolute_difference_in_changes_between_members_as_percent_of_their_mean_size": 46.4}}}, {"quantity": "the reaction energy, to the product in the gas, in eV", "methods_and_checks": ["Plane-wave PAW DFT on slabs in the DFT code, with no zero-point terms. A learned potential proposed the structures, r²SCAN+rVV10 converged them, and any other method is a single point on those. This sort of step hasn't been checked against measurements. In a related check of 14 measured bonds of H, O, Cl and I atoms to metals, r²SCAN+rVV10 overbound by a mean 12% (28% in the four with a halogen), where RPBE erred by 5%. RPBE has no dispersion term, so can put a state that dispersion binds, as it does a large adsorbed molecule, far too high. The methods' agreement is therefore also counted without it."], "members": [{"member": "F", "note": "Its own record lists a doubt.", "r²SCAN+rVV10": 3.26, "rev-vdW-DF2": 2.96, "RPBE": 1.57}, {"member": "Cl", "note": "Its own record lists a doubt.", "r²SCAN+rVV10": 5.09, "rev-vdW-DF2": 4.62, "RPBE": 2.68}], "agreement": {"margin": 0.03, "all methods but RPBE": {"on_each_member's_sign": {"agree": 2, "disagree": 0}, "on_each_pair's_order": {"agree": 1, "disagree": 0}}, "all methods": {"on_each_member's_sign": {"agree": 2, "disagree": 0}, "on_each_pair's_order": {"agree": 1, "disagree": 0}}, "rev-vdW-DF2 against r²SCAN+rVV10": {"on_each_member's_sign": {"agree": 2, "disagree": 0}, "on_each_pair's_order": {"agree": 1, "disagree": 0}, "mean_difference": -0.385, "mean_absolute_difference_as_percent_of_the_mean_size": 9.2, "mean_absolute_difference_in_changes_between_members_as_percent_of_their_mean_size": 9.3}, "RPBE against r²SCAN+rVV10": {"on_each_member's_sign": {"agree": 2, "disagree": 0}, "on_each_pair's_order": {"agree": 1, "disagree": 0}, "mean_difference": -2.05, "mean_absolute_difference_as_percent_of_the_mean_size": 49.1, "mean_absolute_difference_in_changes_between_members_as_percent_of_their_mean_size": 39.3}}}]}